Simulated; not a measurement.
{"series": "Crystals in Pnma with 4 Ca, 4 Mg and 4 X in the primitive cell: Hall coefficients", "what_changes": "the element X, and at times its site or the structure's type", "about": "These values are gathered from the members' own records, and the series may have further members that aren't given here. A pair of members is compared in the methods that have both. The methods disagree on it if two put it in opposite orders, each by more than any stated margin, and it's otherwise too close to tell if one is within that margin. Signs are counted likewise. A percentage is null where the mean size is within the margin. Agreement between methods doesn't show that they're right.", "quantities": [{"quantity": "the mean weak-field Hall coefficient at 295 K, for equal mean free paths, in 1e-10 m³/C", "methods_and_checks": ["Plane-wave PAW DFT, on perfect crystals at zero pressure, some of which may really be disordered, or stable only at another pressure or temperature. The main method is r²SCAN. Every method takes the main one's 0 K lattice. The transport is semiclassical, and the scattering isn't calculated: all states are assumed to have equal paths. The mean is a third of the Hall tensor's trace, and is negative for electrons. Our Hall coefficients missed their lab check, which was fixed beforehand for equal paths. In 15 nonmagnetic compounds at room temperature, two of them silicides and none an aluminide, the main method's differed from the measured ones by a median 59%, with one sign wrong, and 5 of 14 elements' signs were wrong too. For equal times the compounds' differed by 57%, with no sign wrong. With the phonons' own scattering they differed by 39%, with no sign wrong, in the 14 that gave a value. Most of the measurements are of films or were read off figures, and three doubtful ones were left out. Other studies of three of our worst misses, which we looked for only afterwards, differ from those used by up to tenfold and lie nearer to ours, so these figures may overstate our errors up to twofold."], "members": [{"member": "CaMgPd (Pnma)", "note": "For a field along at least one axis, the Hall coefficient's sign depends on the scattering. In r²SCAN its bands' parts of the mean Hall coefficient for equal paths nearly cancel, so unequal scattering could change even its sign.", "r²SCAN": -0.932, "PBEsol": -1.03, "LAK": -0.978, "HSE06": -0.867, "r²SCAN with spin–orbit coupling": -0.811}, {"member": "CaMgPb (Pnma)", "note": "In r²SCAN, PBEsol, LAK, HSE06 and r²SCAN with spin–orbit coupling its Fermi surface is small, so a slight shift of its bands or slight doping could change these values greatly. In r²SCAN its bands' parts of the mean Hall coefficient for equal paths nearly cancel, so unequal scattering could change even its sign.", "r²SCAN": 16.8, "PBEsol": 2.94, "LAK": 3.37, "HSE06": 3.26, "r²SCAN with spin–orbit coupling": -26.0}], "agreement": {"margin": 0.05, "all methods": {"on_each_member's_sign": {"agree": 1, "disagree": 1}, "on_each_pair's_order": {"agree": 0, "disagree": 1}}, "PBEsol against r²SCAN": {"on_each_member's_sign": {"agree": 2, "disagree": 0}, "on_each_pair's_order": {"agree": 1, "disagree": 0}, "mean_difference": -6.98, "mean_absolute_difference_as_percent_of_the_mean_size": 78.7, "mean_absolute_difference_in_changes_between_members_as_percent_of_their_mean_size": 77.6}, "LAK against r²SCAN": {"on_each_member's_sign": {"agree": 2, "disagree": 0}, "on_each_pair's_order": {"agree": 1, "disagree": 0}, "mean_difference": -6.74, "mean_absolute_difference_as_percent_of_the_mean_size": 76.0, "mean_absolute_difference_in_changes_between_members_as_percent_of_their_mean_size": 75.5}, "HSE06 against r²SCAN": {"on_each_member's_sign": {"agree": 2, "disagree": 0}, "on_each_pair's_order": {"agree": 1, "disagree": 0}, "mean_difference": -6.74, "mean_absolute_difference_as_percent_of_the_mean_size": 76.7, "mean_absolute_difference_in_changes_between_members_as_percent_of_their_mean_size": 76.7}, "r²SCAN with spin–orbit coupling against r²SCAN": {"on_each_member's_sign": {"agree": 1, "disagree": 1}, "on_each_pair's_order": {"agree": 0, "disagree": 1}, "mean_difference": -21.3, "mean_absolute_difference_as_percent_of_the_mean_size": 242.1, "mean_absolute_difference_in_changes_between_members_as_percent_of_their_mean_size": 242.1}}}, {"quantity": "the mean weak-field Hall coefficient at 295 K, for equal relaxation times, in 1e-10 m³/C", "methods_and_checks": ["Plane-wave PAW DFT, on perfect crystals at zero pressure, some of which may really be disordered, or stable only at another pressure or temperature. The main method is r²SCAN. Every method takes the main one's 0 K lattice. The transport is semiclassical, and the scattering isn't calculated: all states are assumed to have equal times. The mean is a third of the Hall tensor's trace, and is negative for electrons. Our Hall coefficients missed their lab check, which was fixed beforehand for equal paths. In 15 nonmagnetic compounds at room temperature, two of them silicides and none an aluminide, the main method's differed from the measured ones by a median 59%, with one sign wrong, and 5 of 14 elements' signs were wrong too. For equal times the compounds' differed by 57%, with no sign wrong. With the phonons' own scattering they differed by 39%, with no sign wrong, in the 14 that gave a value. Most of the measurements are of films or were read off figures, and three doubtful ones were left out. Other studies of three of our worst misses, which we looked for only afterwards, differ from those used by up to tenfold and lie nearer to ours, so these figures may overstate our errors up to twofold."], "members": [{"member": "CaMgPd (Pnma)", "note": "For a field along at least one axis, the Hall coefficient's sign depends on the scattering. In r²SCAN its bands' parts of the mean Hall coefficient for equal paths nearly cancel, so unequal scattering could change even its sign.", "r²SCAN": -0.806, "PBEsol": -0.944, "LAK": -0.865, "HSE06": -0.931, "r²SCAN with spin–orbit coupling": -0.721}, {"member": "CaMgPb (Pnma)", "note": "In r²SCAN, PBEsol, LAK, HSE06 and r²SCAN with spin–orbit coupling its Fermi surface is small, so a slight shift of its bands or slight doping could change these values greatly. In r²SCAN its bands' parts of the mean Hall coefficient for equal paths nearly cancel, so unequal scattering could change even its sign.", "r²SCAN": 397.0, "PBEsol": 56.9, "LAK": 74.3, "HSE06": 455.0, "r²SCAN with spin–orbit coupling": 48.7}], "agreement": {"margin": 0.05, "all methods": {"on_each_member's_sign": {"agree": 2, "disagree": 0}, "on_each_pair's_order": {"agree": 1, "disagree": 0}}, "PBEsol against r²SCAN": {"on_each_member's_sign": {"agree": 2, "disagree": 0}, "on_each_pair's_order": {"agree": 1, "disagree": 0}, "mean_difference": -170.0, "mean_absolute_difference_as_percent_of_the_mean_size": 85.5, "mean_absolute_difference_in_changes_between_members_as_percent_of_their_mean_size": 85.5}, "LAK against r²SCAN": {"on_each_member's_sign": {"agree": 2, "disagree": 0}, "on_each_pair's_order": {"agree": 1, "disagree": 0}, "mean_difference": -161.0, "mean_absolute_difference_as_percent_of_the_mean_size": 81.1, "mean_absolute_difference_in_changes_between_members_as_percent_of_their_mean_size": 81.1}, "HSE06 against r²SCAN": {"on_each_member's_sign": {"agree": 2, "disagree": 0}, "on_each_pair's_order": {"agree": 1, "disagree": 0}, "mean_difference": 28.9, "mean_absolute_difference_as_percent_of_the_mean_size": 14.6, "mean_absolute_difference_in_changes_between_members_as_percent_of_their_mean_size": 14.6}, "r²SCAN with spin–orbit coupling against r²SCAN": {"on_each_member's_sign": {"agree": 2, "disagree": 0}, "on_each_pair's_order": {"agree": 1, "disagree": 0}, "mean_difference": -174.0, "mean_absolute_difference_as_percent_of_the_mean_size": 87.6, "mean_absolute_difference_in_changes_between_members_as_percent_of_their_mean_size": 87.6}}}, {"quantity": "the transverse magnetoresistance at 295 K, in 10 T and for a path of 10 nm, in %", "methods_and_checks": ["Plane-wave PAW DFT, on perfect crystals at zero pressure, some of which may really be disordered, or stable only at another pressure or temperature. The main method is r²SCAN. Every method takes the main one's 0 K lattice. The transport is semiclassical, and the scattering isn't calculated: all states are assumed to have equal paths. It's a mean over three axes at right angles, and has no lab check."], "members": [{"member": "CaMgPd (Pnma)", "r²SCAN": 3.3, "PBEsol": 3.2, "LAK": 3.4, "HSE06": 3.6, "r²SCAN with spin–orbit coupling": 4.6}, {"member": "CaMgPb (Pnma)", "note": "In r²SCAN, PBEsol, LAK, HSE06 and r²SCAN with spin–orbit coupling its Fermi surface is small, so a slight shift of its bands or slight doping could change these values greatly.", "r²SCAN": 4.7, "PBEsol": 3.5, "LAK": 3.2, "HSE06": 5.4, "r²SCAN with spin–orbit coupling": 3.0}], "agreement": {"margin": 0.01, "all methods": {"on_each_member's_sign": {"agree": 2, "disagree": 0}, "on_each_pair's_order": {"agree": 0, "disagree": 1}}, "PBEsol against r²SCAN": {"on_each_member's_sign": {"agree": 2, "disagree": 0}, "on_each_pair's_order": {"agree": 1, "disagree": 0}, "mean_difference": -0.65, "mean_absolute_difference_as_percent_of_the_mean_size": 16.2, "mean_absolute_difference_in_changes_between_members_as_percent_of_their_mean_size": 78.6}, "LAK against r²SCAN": {"on_each_member's_sign": {"agree": 2, "disagree": 0}, "on_each_pair's_order": {"agree": 0, "disagree": 1}, "mean_difference": -0.7, "mean_absolute_difference_as_percent_of_the_mean_size": 20.0, "mean_absolute_difference_in_changes_between_members_as_percent_of_their_mean_size": 114.3}, "HSE06 against r²SCAN": {"on_each_member's_sign": {"agree": 2, "disagree": 0}, "on_each_pair's_order": {"agree": 1, "disagree": 0}, "mean_difference": 0.5, "mean_absolute_difference_as_percent_of_the_mean_size": 12.5, "mean_absolute_difference_in_changes_between_members_as_percent_of_their_mean_size": 28.6}, "r²SCAN with spin–orbit coupling against r²SCAN": {"on_each_member's_sign": {"agree": 2, "disagree": 0}, "on_each_pair's_order": {"agree": 0, "disagree": 1}, "mean_difference": -0.2, "mean_absolute_difference_as_percent_of_the_mean_size": 37.5, "mean_absolute_difference_in_changes_between_members_as_percent_of_their_mean_size": 214.3}}}]}